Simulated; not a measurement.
{"material": "monolayer BiOBr on HfTe₂", "family": "contacts to monolayer semiconductors", "design": {"channel": "BiOBr", "contact": "HfTe2", "face": null}, "system": "monolayer BiOBr on HfTe₂", "channel": "BiOBr", "contact": "HfTe₂", "contact_structure": "1T", "contact_face": "(0001)", "method": "One unstrained sheet on a slab of the contact, relaxed in r²SCAN+rVV10 by our DFT code, with 0.1 eV of Gaussian smearing, from a structure that the learned potential PET-MAD had chosen and relaxed. The Fermi level and the electrostatic potential are from r²SCAN+rVV10 single points in our DFT code. The work of separation is from r²SCAN+rVV10 single points on the whole and its two parts, in our DFT code. The free sheet's HSE06 band edges, from our DFT code, with spin–orbit shifts from HSE06 runs with and without the coupling in our DFT code, are placed by the electrostatic potential at the sheet's innermost atoms. The values are the cells' weighted mean. The contact's top face has distorted and its underside hasn't, so the change in the vacuum level is counted from that top face, with the sheet removed and the contact's atoms left in place. That face's work function is from a single point on each bare slab, in r²SCAN+rVV10 in our DFT code, and wasn't checked against experiment. The check against measurements used spin–orbit shifts from r²SCAN+rVV10 in VASP, and wasn't repeated with the shifts that are used here.", "check_against_measurements": {"summary": "Against published spectra of 18 monolayers on clean conductors (such as those of Bruix et al.), hole barriers were 0.20 eV off (root mean square, and 0.64 at worst), and the change from one channel to another 0.13 eV off, while three monolayer transistors' electron barriers (Xing et al. and Liu et al.) were 0.16 to 0.63 eV under the calculated ones. The change from one contact to another is much less sure: in those spectra it was 0.23 eV off, no better than predicting no change (0.20), and in devices, mostly of thicker flakes that were calculated as one sheet, it was 0.34 eV off against 0.42, a gain that rests on one laboratory's series, with only 5 of 14 large calculated changes measured at half their size or more. One more measured contact gave no result, as its relaxation didn't settle. A later comparison, with one spectrum each of MoSSe, WSSe, PtTe₂, phosphorene, arsenene and PbI₂ (such as that of Sakano et al.), was worse: their hole barriers were 0.38 eV off (0.73 for phosphorene), and a change of channel 0.41 eV, against 0.73 for predicting none. Beyond those, only the dichalcogenides of Mo and W, PtSe₂, InSe and GaSe were compared. The other properties, the metallic compounds and most of the other contacts weren't.", "properties": {"electron barrier": {"bar": "missed, with an error of 0.23 eV in a change of contact in spectra, against 0.20 for predicting no change, though it met the bar in devices and, over all the spectra, for a change of channel", "least_change_taken_as_resolved": "0.45 eV"}, "hole barrier": {"bar": "missed, with an error of 0.23 eV in a change of contact in spectra, against 0.20 for predicting no change, though it met the bar in devices and, over all the spectra, for a change of channel", "least_change_taken_as_resolved": "0.45 eV"}}, "failed": {"a barrier's change between two contacts, against spectra": "an error in a change of 0.23 eV, against a bar of 0.40 and 0.20 for predicting no change, though it beat that against devices"}}, "limits": "This is an ideal, clean and static contact to an undoped sheet, unlike a metal that is evaporated straight onto one. The free sheet's edges are moved rigidly, which leaves out the contact's screening of the gap and the mixing of their states. Barriers read from transistors can be far lower. Only pure Fe, Co and Ni have spin, and no charge density wave is looked for, though a contact's free top layer can relax into one. The sheet can shift one thin slab's work function by up to about 0.3 eV.", "definitions": "The electron barrier is the sheet's conduction edge less the Fermi level, and the hole barrier the Fermi level less its valence edge. The spacing is between the two facing planes of atoms. The work of separation parts the two without letting either relax.", "free_sheet": {"structure": "matlockite type", "lattice_A": [3.898, 3.898], "ionisation_energy_eV": 7.879, "electron_affinity_eV": 4.886}, "values": {"electron_barrier_eV": -0.086, "hole_barrier_eV": 3.079, "work_function_of_slab_underside_eV": 4.86, "work_function_of_bare_top_face_eV": 4.858, "vacuum_level_change_on_adding_sheet_eV": -0.03, "rigid_work_of_separation_J_per_m2": 0.207, "spacing_between_outer_planes_A": 3.55}, "cells": [{"contact_thickness": "2 layers", "contact_strains": [-0.0092, -0.0194], "area_A2": 106.39, "weight": 0.393, "values": {"electron_barrier_eV": -0.103, "hole_barrier_eV": 3.096, "work_function_of_slab_underside_eV": 4.839, "work_function_of_bare_top_face_eV": 4.836, "vacuum_level_change_on_adding_sheet_eV": -0.025, "rigid_work_of_separation_J_per_m2": 0.213, "spacing_between_outer_planes_A": 3.534}, "largest_force_eV_per_A": 0.004, "structure_from_learned_potential": {"cell_A": [[3.898, 0.0, 0.0], [0.0, 27.289, 0.0], [0.0, 0.0, 33.825]], "symbols": ["Bi", "Br", "Bi", "O", "O", "Br", "Bi", "Br", "Bi", "O", "O", "Br", "Bi", "Br", "Bi", "O", "O", "Br", "Bi", "Br", "Bi", "O", "O", "Br", "Bi", "Br", "Bi", "O", "O", "Br", "Bi", "Br", "Bi", "O", "O", "Br", "Bi", "Br", "Bi", "O", "O", "Br", "Te", "Te", "Te", "Te", "Te", "Te", "Te", "Te", "Hf", "Hf", "Hf", "Hf", "Hf", "Hf", "Hf", "Hf", "Te", "Te", "Te", "Te", "Te", "Te", "Te", "Te", "Te", "Te", "Te", "Te", "Te", "Te", "Te", "Te", "Hf", "Hf", "Hf", "Hf", "Hf", "Hf", "Hf", "Hf", "Te", "Te", "Te", "Te", "Te", "Te", "Te", "Te"], "positions_A": [[2.104, 25.521, 25.21], [4.052, 27.466, 26.819], [4.05, 27.465, 22.704], [2.103, 27.465, 23.956], [4.052, 25.518, 23.951], [2.103, 25.543, 21.067], [2.104, 29.411, 25.211], [4.051, 31.359, 26.824], [4.05, 31.359, 22.703], [2.103, 31.358, 23.946], [4.052, 29.415, 23.952], [2.102, 29.385, 21.078], [2.104, 33.301, 25.217], [4.052, 35.257, 26.824], [4.051, 35.255, 22.721], [2.104, 35.253, 23.967], [4.052, 33.301, 23.955], [2.097, 33.306, 21.06], [2.106, 37.209, 25.223], [4.052, 39.164, 26.825], [4.051, 39.164, 22.722], [2.104, 39.166, 23.965], [4.054, 37.211, 23.965], [2.11, 37.197, 21.127], [2.105, 41.12, 25.221], [4.052, 43.068, 26.824], [4.051, 43.068, 22.717], [2.104, 43.07, 23.96], [4.053, 41.12, 23.958], [2.098, 41.123, 21.07], [2.105, 45.026, 25.219], [4.052, 46.971, 26.822], [4.051, 46.972, 22.714], [2.104, 46.976, 23.962], [4.054, 45.024, 23.96], [2.109, 45.049, 21.112], [2.104, 48.926, 25.214], [4.051, 50.865, 26.825], [4.05, 50.864, 22.699], [2.103, 50.866, 23.942], [4.052, 48.928, 23.953], [2.098, 48.92, 21.057], [1.971, 23.877, 17.613], [0.022, 20.45, 17.581], [1.968, 17.034, 17.491], [0.021, 13.656, 17.473], [1.967, 10.281, 17.461], [0.022, 6.889, 17.534], [1.971, 3.483, 17.58], [0.025, 0.042, 17.644], [0.023, 22.745, 15.84], [1.972, 19.339, 15.786], [0.02, 15.925, 15.712], [1.971, 12.532, 15.69], [0.019, 9.117, 15.716], [1.972, 5.717, 15.779], [0.023, 2.294, 15.844], [1.975, 26.169, 15.878], [1.971, 21.632, 14.035], [0.021, 18.23, 13.98], [1.969, 14.803, 13.916], [0.02, 11.377, 13.919], [1.969, 7.952, 13.952], [0.021, 4.54, 14.021], [1.972, 1.137, 14.071], [0.024, 25.038, 14.085], [1.949, 23.878, 10.55], [0.0, 20.467, 10.55], [1.949, 17.056, 10.55], [0.0, 13.645, 10.55], [1.949, 10.234, 10.55], [0.0, 6.822, 10.55], [1.949, 3.411, 10.55], [0.0, 0.0, 10.55], [0.0, 22.741, 8.777], [1.949, 19.33, 8.777], [0.0, 15.919, 8.777], [1.949, 12.508, 8.777], [0.0, 9.096, 8.777], [1.949, 5.685, 8.777], [0.0, 2.274, 8.777], [1.949, 26.152, 8.777], [1.949, 21.604, 7.0], [0.0, 18.193, 7.0], [1.949, 14.782, 7.0], [0.0, 11.37, 7.0], [1.949, 7.959, 7.0], [0.0, 4.548, 7.0], [1.949, 1.137, 7.0], [0.0, 25.015, 7.0]]}, "structure_after_dft": {"cell_A": [[3.898, 0.0, 0.0], [0.0, 27.289, 0.0], [0.0, 0.0, 33.825]], "symbols": ["Bi", "Br", "Bi", "O", "O", "Br", "Bi", "Br", "Bi", "O", "O", "Br", "Bi", "Br", "Bi", "O", "O", "Br", "Bi", "Br", "Bi", "O", "O", "Br", "Bi", "Br", "Bi", "O", "O", "Br", "Bi", "Br", "Bi", "O", "O", "Br", "Bi", "Br", "Bi", "O", "O", "Br", "Te", "Te", "Te", "Te", "Te", "Te", "Te", "Te", "Hf", "Hf", "Hf", "Hf", "Hf", "Hf", "Hf", "Hf", "Te", "Te", "Te", "Te", "Te", "Te", "Te", "Te", "Te", "Te", "Te", "Te", "Te", "Te", "Te", "Te", "Hf", "Hf", "Hf", "Hf", "Hf", "Hf", "Hf", "Hf", "Te", "Te", "Te", "Te", "Te", "Te", "Te", "Te"], "positions_A": [[2.106, 25.518, 25.141], [4.055, 27.465, 26.735], [4.054, 27.464, 22.635], [2.106, 27.464, 23.896], [4.055, 25.513, 23.891], [2.108, 25.536, 21.052], [2.106, 29.409, 25.141], [4.054, 31.364, 26.736], [4.056, 31.36, 22.638], [2.105, 31.361, 23.886], [4.055, 29.415, 23.891], [2.108, 29.384, 21.058], [2.106, 33.303, 25.146], [4.055, 35.26, 26.732], [4.054, 35.253, 22.643], [2.106, 35.254, 23.896], [4.054, 33.303, 23.891], [2.1, 33.3, 21.036], [2.105, 37.207, 25.142], [4.054, 39.163, 26.731], [4.055, 39.165, 22.646], [2.105, 39.165, 23.892], [4.055, 37.21, 23.892], [2.112, 37.195, 21.088], [2.106, 41.116, 25.147], [4.054, 43.061, 26.731], [4.055, 43.061, 22.642], [2.105, 43.061, 23.889], [4.054, 41.114, 23.89], [2.098, 41.117, 21.034], [2.105, 45.02, 25.139], [4.055, 46.962, 26.731], [4.054, 46.97, 22.637], [2.106, 46.969, 23.892], [4.055, 45.015, 23.89], [2.112, 45.039, 21.079], [2.106, 48.918, 25.142], [4.054, 50.856, 26.736], [4.056, 50.86, 22.634], [2.105, 50.859, 23.883], [4.054, 48.918, 23.888], [2.101, 48.917, 21.031], [1.949, 23.879, 17.603], [0.005, 20.444, 17.56], [1.949, 17.029, 17.448], [0.005, 13.66, 17.427], [1.949, 10.291, 17.412], [0.005, 6.91, 17.503], [1.95, 3.505, 17.565], [0.004, 0.054, 17.642], [0.002, 22.745, 15.825], [1.952, 19.338, 15.752], [0.001, 15.929, 15.66], [1.952, 12.537, 15.637], [0.002, 9.129, 15.665], [1.952, 5.728, 15.747], [0.003, 2.305, 15.833], [1.952, 26.173, 15.87], [1.951, 21.64, 14.03], [0.003, 18.238, 13.954], [1.951, 14.805, 13.882], [0.003, 11.38, 13.881], [1.951, 7.948, 13.924], [0.003, 4.537, 14.01], [1.951, 1.138, 14.078], [0.003, 25.042, 14.089], [1.949, 23.878, 10.689], [0.0, 20.467, 10.689], [1.949, 17.056, 10.689], [0.0, 13.645, 10.689], [1.949, 10.234, 10.689], [0.0, 6.822, 10.689], [1.949, 3.411, 10.689], [0.0, 0.0, 10.689], [0.0, 22.741, 8.921], [1.949, 19.33, 8.921], [0.0, 15.919, 8.921], [1.949, 12.508, 8.921], [0.0, 9.096, 8.921], [1.949, 5.685, 8.921], [0.0, 2.274, 8.921], [1.949, 26.152, 8.921], [1.949, 21.604, 7.148], [0.0, 18.193, 7.148], [1.949, 14.782, 7.148], [0.0, 11.37, 7.148], [1.949, 7.959, 7.148], [0.0, 4.548, 7.148], [1.949, 1.137, 7.148], [0.0, 25.015, 7.148]]}}, {"contact_thickness": "2 layers", "contact_strains": [0.0379, -0.0194], "area_A2": 167.18, "weight": 0.607, "values": {"electron_barrier_eV": -0.075, "hole_barrier_eV": 3.068, "work_function_of_slab_underside_eV": 4.874, "work_function_of_bare_top_face_eV": 4.873, "vacuum_level_change_on_adding_sheet_eV": -0.034, "rigid_work_of_separation_J_per_m2": 0.203, "spacing_between_outer_planes_A": 3.561}, "largest_force_eV_per_A": 0.008, "structure_from_learned_potential": {"cell_A": [[3.898, 11.695, 0.0], [-11.695, 7.797, 0.0], [0.0, 0.0, 33.634]], "symbols": ["Bi", "Br", "Bi", "O", "O", "Br", "Bi", "Br", "Bi", "O", "O", "Br", "Bi", "Br", "Bi", "O", "O", "Br", "Bi", "Br", "Bi", "O", "O", "Br", "Bi", "Br", "Bi", "O", "O", "Br", "Bi", "Br", "Bi", "O", "O", "Br", "Bi", "Br", "Bi", "O", "O", "Br", "Bi", "Br", "Bi", "O", "O", "Br", "Bi", "Br", "Bi", "O", "O", "Br", "Bi", "Br", "Bi", "O", "O", "Br", "Bi", "Br", "Bi", "O", "O", "Br", "Te", "Te", "Te", "Te", "Te", "Te", "Te", "Te", "Te", "Te", "Te", "Te", "Hf", "Hf", "Hf", "Hf", "Hf", "Hf", "Hf", "Hf", "Hf", "Hf", "Hf", "Hf", "Te", "Te", "Te", "Te", "Te", "Te", "Te", "Te", "Te", "Te", "Te", "Te", "Te", "Te", "Te", "Te", "Te", "Te", "Te", "Te", "Te", "Te", "Te", "Te", "Hf", "Hf", "Hf", "Hf", "Hf", "Hf", "Hf", "Hf", "Hf", "Hf", "Hf", "Hf", "Te", "Te", "Te", "Te", "Te", "Te", "Te", "Te", "Te", "Te", "Te", "Te"], "positions_A": [[-7.845, 8.402, 25.03], [-5.898, 10.354, 26.627], [-5.903, 10.348, 22.514], [-7.848, 10.352, 23.769], [-5.898, 8.403, 23.767], [-7.848, 8.386, 20.93], [-7.845, 12.304, 25.018], [-5.897, 14.245, 26.624], [-5.898, 14.249, 22.507], [-7.846, 14.251, 23.751], [-5.9, 12.3, 23.752], [-7.878, 12.293, 20.887], [-7.845, 16.198, 25.014], [-5.896, 18.142, 26.632], [-5.895, 18.146, 22.524], [-7.843, 18.148, 23.762], [-5.893, 16.194, 23.758], [-7.82, 16.217, 20.876], [-3.947, 4.502, 25.028], [-1.999, 6.458, 26.629], [-2.005, 6.448, 22.513], [-3.948, 6.451, 23.769], [-2.0, 4.508, 23.768], [-3.944, 4.503, 20.884], [-3.946, 8.404, 25.018], [-1.999, 10.351, 26.621], [-2.002, 10.349, 22.501], [-3.949, 10.349, 23.749], [-2.0, 8.408, 23.752], [-3.954, 8.37, 20.883], [-3.946, 12.298, 25.01], [-1.999, 14.241, 26.627], [-1.997, 14.25, 22.509], [-3.948, 14.245, 23.753], [-1.998, 12.295, 23.749], [-3.966, 12.283, 20.865], [-3.946, 16.193, 25.023], [-1.998, 18.145, 26.634], [-2.0, 18.143, 22.523], [-3.946, 18.143, 23.775], [-1.996, 16.192, 23.766], [-3.923, 16.192, 20.884], [-0.048, 0.605, 25.027], [1.898, 2.558, 26.634], [1.895, 2.554, 22.528], [-0.049, 2.559, 23.775], [1.901, 0.605, 23.774], [-0.04, 0.635, 20.921], [-0.049, 4.51, 25.026], [1.899, 6.458, 26.625], [1.895, 6.45, 22.508], [-0.049, 6.457, 23.757], [1.896, 4.512, 23.763], [-0.074, 4.514, 20.889], [-0.048, 8.406, 25.009], [1.9, 10.348, 26.624], [1.902, 10.352, 22.508], [-0.048, 10.352, 23.744], [1.903, 8.407, 23.75], [-0.039, 8.41, 20.861], [-0.048, 12.298, 25.014], [1.899, 14.248, 26.633], [1.899, 14.252, 22.52], [-0.049, 14.248, 23.764], [1.902, 12.299, 23.762], [-0.046, 12.323, 20.873], [-5.328, 16.556, 17.32], [-2.71, 13.631, 17.364], [-0.103, 10.682, 17.353], [2.489, 7.764, 17.329], [-6.606, 12.652, 17.312], [-4.019, 9.742, 17.337], [-1.404, 6.799, 17.379], [1.212, 3.86, 17.329], [-7.919, 8.758, 17.286], [-5.322, 5.847, 17.37], [-2.69, 2.889, 17.382], [-0.104, -0.048, 17.304], [-7.009, 14.925, 15.592], [-4.391, 12.022, 15.608], [-1.817, 9.072, 15.638], [0.778, 6.14, 15.627], [-8.295, 11.036, 15.573], [-5.701, 8.11, 15.607], [-3.112, 5.174, 15.672], [-0.508, 2.248, 15.619], [-9.608, 7.123, 15.572], [-3.101, 15.91, 15.637], [-0.502, 12.979, 15.654], [2.074, 10.035, 15.603], [-4.792, 14.303, 13.874], [-2.192, 11.367, 13.895], [0.366, 8.425, 13.881], [-8.726, 13.324, 13.859], [-6.088, 10.396, 13.861], [-3.499, 7.448, 13.897], [-0.934, 4.541, 13.898], [-10.023, 9.421, 13.853], [-7.393, 6.483, 13.867], [-4.798, 3.571, 13.913], [1.671, 12.341, 13.888], [-7.426, 17.205, 13.85], [-5.198, 16.568, 10.469], [-2.599, 13.645, 10.469], [0.0, 10.721, 10.469], [2.599, 7.797, 10.469], [-6.497, 12.67, 10.469], [-3.898, 9.746, 10.469], [-1.3, 6.822, 10.469], [1.3, 3.898, 10.469], [-7.797, 8.772, 10.469], [-5.198, 5.848, 10.469], [-2.599, 2.924, 10.469], [0.0, 0.0, 10.469], [-6.931, 14.944, 8.737], [-4.332, 12.02, 8.737], [-1.733, 9.096, 8.737], [0.866, 6.173, 8.737], [-8.23, 11.046, 8.737], [-5.631, 8.122, 8.737], [-3.032, 5.198, 8.737], [-0.433, 2.274, 8.737], [-9.53, 7.147, 8.737], [-3.032, 15.919, 8.737], [-0.433, 12.995, 8.737], [2.166, 10.071, 8.737], [-4.765, 14.294, 7.0], [-2.166, 11.37, 7.0], [0.433, 8.447, 7.0], [-8.663, 13.32, 7.0], [-6.064, 10.396, 7.0], [-3.465, 7.472, 7.0], [-0.866, 4.548, 7.0], [-9.963, 9.421, 7.0], [-7.364, 6.497, 7.0], [-4.765, 3.574, 7.0], [1.733, 12.345, 7.0], [-7.364, 17.218, 7.0]]}, "structure_after_dft": {"cell_A": [[3.898, 11.695, 0.0], [-11.695, 7.797, 0.0], [0.0, 0.0, 33.634]], "symbols": ["Bi", "Br", "Bi", "O", "O", "Br", "Bi", "Br", "Bi", "O", "O", "Br", "Bi", "Br", "Bi", "O", "O", "Br", "Bi", "Br", "Bi", "O", "O", "Br", "Bi", "Br", "Bi", "O", "O", "Br", "Bi", "Br", "Bi", "O", "O", "Br", "Bi", "Br", "Bi", "O", "O", "Br", "Bi", "Br", "Bi", "O", "O", "Br", "Bi", "Br", "Bi", "O", "O", "Br", "Bi", "Br", "Bi", "O", "O", "Br", "Bi", "Br", "Bi", "O", "O", "Br", "Te", "Te", "Te", "Te", "Te", "Te", "Te", "Te", "Te", "Te", "Te", "Te", "Hf", "Hf", "Hf", "Hf", "Hf", "Hf", "Hf", "Hf", "Hf", "Hf", "Hf", "Hf", "Te", "Te", "Te", "Te", "Te", "Te", "Te", "Te", "Te", "Te", "Te", "Te", "Te", "Te", "Te", "Te", "Te", "Te", "Te", "Te", "Te", "Te", "Te", "Te", "Hf", "Hf", "Hf", "Hf", "Hf", "Hf", "Hf", "Hf", "Hf", "Hf", "Hf", "Hf", "Te", "Te", "Te", "Te", "Te", "Te", "Te", "Te", "Te", "Te", "Te", "Te"], "positions_A": [[-7.847, 8.4, 24.97], [-5.896, 10.352, 26.555], [-5.898, 10.35, 22.466], [-7.849, 10.352, 23.72], [-5.898, 8.4, 23.718], [-7.849, 8.383, 20.918], [-7.848, 12.302, 24.966], [-5.899, 14.244, 26.554], [-5.897, 14.249, 22.46], [-7.848, 14.25, 23.707], [-5.901, 12.298, 23.709], [-7.88, 12.289, 20.874], [-7.849, 16.197, 24.964], [-5.9, 18.142, 26.558], [-5.897, 18.144, 22.472], [-7.847, 18.146, 23.716], [-5.895, 16.191, 23.714], [-7.82, 16.215, 20.865], [-3.949, 4.502, 24.969], [-1.998, 6.458, 26.557], [-2.001, 6.45, 22.457], [-3.948, 6.449, 23.718], [-2.002, 4.506, 23.717], [-3.948, 4.499, 20.871], [-3.949, 8.4, 24.964], [-1.999, 10.35, 26.552], [-2.0, 10.35, 22.454], [-3.95, 10.349, 23.706], [-1.999, 8.405, 23.707], [-3.952, 8.37, 20.877], [-3.946, 12.298, 24.961], [-2.002, 14.24, 26.556], [-1.998, 14.25, 22.457], [-3.95, 14.244, 23.708], [-2.001, 12.294, 23.706], [-3.967, 12.279, 20.855], [-3.947, 16.194, 24.968], [-1.998, 18.145, 26.56], [-1.997, 18.143, 22.466], [-3.948, 18.141, 23.724], [-1.998, 16.19, 23.717], [-3.926, 16.188, 20.875], [-0.052, 0.604, 24.968], [1.898, 2.558, 26.559], [1.896, 2.556, 22.473], [-0.052, 2.559, 23.724], [1.899, 0.604, 23.724], [-0.042, 0.632, 20.909], [-0.053, 4.506, 24.969], [1.899, 6.458, 26.555], [1.896, 6.452, 22.458], [-0.05, 6.456, 23.709], [1.894, 4.51, 23.716], [-0.075, 4.515, 20.875], [-0.053, 8.402, 24.96], [1.896, 10.348, 26.553], [1.898, 10.35, 22.46], [-0.05, 10.351, 23.702], [1.9, 8.404, 23.706], [-0.04, 8.411, 20.848], [-0.05, 12.299, 24.961], [1.896, 14.248, 26.559], [1.896, 14.252, 22.463], [-0.052, 14.248, 23.715], [1.898, 12.298, 23.714], [-0.046, 12.32, 20.866], [-5.334, 16.562, 17.3], [-2.713, 13.636, 17.338], [-0.111, 10.687, 17.327], [2.478, 7.766, 17.312], [-6.606, 12.656, 17.293], [-4.024, 9.745, 17.312], [-1.416, 6.798, 17.356], [1.206, 3.86, 17.308], [-7.925, 8.76, 17.262], [-5.33, 5.847, 17.344], [-2.697, 2.891, 17.354], [-0.113, -0.044, 17.276], [-7.015, 14.933, 15.571], [-4.4, 12.024, 15.576], [-1.819, 9.08, 15.608], [0.776, 6.149, 15.601], [-8.302, 11.043, 15.548], [-5.709, 8.117, 15.577], [-3.116, 5.182, 15.632], [-0.512, 2.257, 15.586], [-9.614, 7.132, 15.541], [-3.111, 15.915, 15.602], [-0.509, 12.984, 15.614], [2.072, 10.044, 15.572], [-4.803, 14.302, 13.856], [-2.199, 11.366, 13.873], [0.364, 8.426, 13.863], [-8.728, 13.326, 13.845], [-6.095, 10.398, 13.842], [-3.505, 7.453, 13.877], [-0.934, 4.543, 13.877], [-10.023, 9.424, 13.833], [-7.399, 6.485, 13.846], [-4.806, 3.571, 13.888], [1.67, 12.341, 13.864], [-7.429, 17.204, 13.833], [-5.198, 16.568, 10.576], [-2.599, 13.645, 10.576], [0.0, 10.721, 10.576], [2.599, 7.797, 10.576], [-6.497, 12.67, 10.576], [-3.898, 9.746, 10.576], [-1.3, 6.822, 10.576], [1.3, 3.898, 10.576], [-7.797, 8.772, 10.576], [-5.198, 5.848, 10.576], [-2.599, 2.924, 10.576], [0.0, 0.0, 10.576], [-6.931, 14.944, 8.847], [-4.332, 12.02, 8.847], [-1.733, 9.096, 8.847], [0.866, 6.173, 8.847], [-8.23, 11.046, 8.847], [-5.631, 8.122, 8.847], [-3.032, 5.198, 8.847], [-0.433, 2.274, 8.847], [-9.53, 7.147, 8.847], [-3.032, 15.919, 8.847], [-0.433, 12.995, 8.847], [2.166, 10.071, 8.847], [-4.765, 14.294, 7.113], [-2.166, 11.37, 7.113], [0.433, 8.447, 7.113], [-8.663, 13.32, 7.113], [-6.064, 10.396, 7.113], [-3.465, 7.472, 7.113], [-0.866, 4.548, 7.113], [-9.963, 9.421, 7.113], [-7.364, 6.497, 7.113], [-4.765, 3.574, 7.113], [1.733, 12.345, 7.113], [-7.364, 17.218, 7.113]]}}], "notes_on_the_results": {"notes": ["in the first cell, the contact's top layer has distorted, by up to 0.12 Å, as in a charge density wave that fits this cell or by the sheet's pull, while the slab's bottom was held flat, so the barriers include any change that this makes in the contact", "in the slab's own method the sheet's conduction edge lies at +0.09 eV from the Fermi level, so with 0.1 eV of smearing electrons enter that band and hold the Fermi level there; the electron barrier uses HSE06's edge with its spin–orbit shift, which lies at −0.18 eV from that one"]}, "run_times": ["starting structure from the learned potential PET-MAD, 2 runs (90 to 138 atoms): 35 to 41 s each on 16 vCPUs (AMD EPYC, Intel Xeon).", "r²SCAN+rVV10 relaxation in our DFT code (90 atoms): 3,051 s on 16 vCPUs (AMD EPYC).", "r²SCAN+rVV10 single point in our DFT code, 2 runs (90 to 138 atoms): 275 to 298 s each on 60 vCPUs (AMD EPYC, Intel Xeon).", "r²SCAN+rVV10 single points on the whole and its two parts in our DFT code (90 atoms): 516 s on 16 vCPUs (AMD EPYC).", "r²SCAN+rVV10 relaxation in our DFT code (138 atoms): 1,529 s on 60 vCPUs (AMD EPYC).", "r²SCAN+rVV10 single points on the whole and its two parts in our DFT code (138 atoms): 426 s on 60 vCPUs (AMD EPYC).", "single point in r²SCAN+rVV10, in our DFT code, 2 runs (48 to 72 atoms): 125 to 254 s each on 16 vCPUs (Intel Xeon).", "HSE06 run on the free sheet of BiOBr for its spin–orbit shifts, without the coupling, started from r²SCAN, in our DFT code (6 atoms): 557 s on 16 vCPUs (Intel Xeon).", "HSE06 run on the free sheet of BiOBr for its spin–orbit shifts, with the coupling, started from r²SCAN, in our DFT code (6 atoms): 3,389 s on 16 vCPUs (Intel Xeon)."]}